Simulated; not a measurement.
{"formula": "MgAl2O4", "space_group": "Fd-3m", "property": "a dopant's or impurity's charge states, levels and formation energy", "of": {"defect": "La on Mg's site"}, "series": ["Guests on Mg's site in MgAl2O4 (Fd-3m)", "La on Mg's site in different crystals"], "results": {"r²SCAN": {"method": {"name": "r²SCAN supercell at one k-point, searched from several starting structures in PBEsol, corrected for its size, and set against HSE06's band edges, with the energies of the states that are stable or nearly so from a larger supercell of 182 atoms", "program": "VASP 6.6.1 for the supercells and the alignment of the band edges, and our DFT code for the host's permittivities, gap in HSE06 and competing phases, with our own scripts for the search, the relaxations and the size correction", "known_error": "As it's run here, 16 levels of single donors were 0.12 eV from measured ones on average, or 39% of their mean depth. It gave no value for 4 more, which may be the harder ones. The tests of the method as it's run here weren't blind: the calculation, and our rules for which values count, were refined after results on those cases had been seen, though nothing was fitted to them. With earlier builds and no larger supercell, a blind test missed our pass mark on 20 donors, whose depths were 0.15 eV from measured ones on average (75% of the mean depth). Formation energies were checked only for 8 interstitial 3d metals in Si, and were 0.43 eV (16%) from measured ones on average, and mostly too low.", "formation_energies": "They are VASP's, all raised by 0.02 eV, which is our DFT code's difference from it on single points at a charge of +1, each with its own elements. That is because VASP's PAW files here are lighter."}, "values": {"host_band_gap_in_HSE06_eV": 7.18, "stable_charges": [1, 0], "further_charges_may_be_stable": true, "transition_levels": [{"charges": "+1/0", "above_valence_band_eV": null, "below_conduction_band_eV": null}], "formation_energy_with_fermi_level_at_valence_band_top_eV": {"+1": -1.87, "0": null}, "formation_energy_with_fermi_level_in_mid_gap_eV": 1.72, "growth_for_these_energies": {"favours_the_defect": "most", "chemical_potentials_from_elements_at_0_K_eV": {"La": -1.58, "Mg": -0.73}, "in_equilibrium_with": ["solid LaAl₃ from the Materials Project", "solid LaMgAl₁₁O₁₉ from the Materials Project", "solid LaAlO₃ from the Materials Project"]}, "unpaired_electrons": {"+1": 0, "0": 1}}, "bader_charges": {"method": "Bader's partition of r²SCAN's density in our DFT code, on VASP's structures and spins, in units of e. They are usually much smaller than formal charges.", "by_the_cell's_charge": {"+1": {"guest": 2.11, "atom_that_it_replaces": 1.75, "nearest_neighbours": [{"element": "O", "count": 4, "mean_charge": -1.63, "in_the_perfect_crystal": -1.73}]}}}, "second_code": {"method": "Our DFT code repeated the stable states in r²SCAN as single points on VASP's structures and spins, with its own PAW files and its own energies of the elements. It then searched each for a lower electronic state, with the spin free and the atoms held. The structures, the band edges, any change in a larger supercell and any hydrogen-like estimate are taken from the first calculation, so those aren't checked. For a localised carrier only the closed shell at its structure was repeated, since its energy is taken from that.", "formation_energy_from_the_elements_in_mid_gap": {"VASP_eV": 0.86, "dft_eV": 0.88, "difference_as_percent": 2.2}, "search_by_charge": {"+1": "It found no state more than 0.05 eV lower."}}}, "HSE06": {"method": {"name": "HSE06 supercell at one k-point, with the atoms relaxed from where r²SCAN left them after a search in PBEsol, and corrected for its size, with r²SCAN's changes of energy in a larger supercell of 182 atoms", "program": "Our DFT code, after the semilocal runs in VASP 6.6.1, with our own scripts for the search, the relaxations and the size correction", "known_error": "As it's run here, 19 levels of single donors were 0.10 eV from measured ones on average, or 32% of their mean depth. It gave no value for 1 more, which may be the harder ones. The tests of the method as it's run here weren't blind: the calculation, and our rules for which values count, were refined after results on those cases had been seen, though nothing was fitted to them. With an earlier build of VASP, no larger supercell and the atoms held, a blind test missed our pass mark on 20 donors, whose depths were 0.13 eV from measured ones on average (59% of the mean depth)."}, "values": {"host_band_gap_eV": 7.18, "stable_charges": null, "transition_levels": [{"charges": "+1/0", "above_valence_band_eV": null, "below_conduction_band_eV": null}]}}, "DD-RSH-CAM": {"method": {"name": "DD-RSH-CAM supercell at one k-point, with the atoms relaxed from where r²SCAN left them after a search in PBEsol, and corrected for its size, with r²SCAN's changes of energy in a larger supercell of 182 atoms", "program": "Our DFT code, after the semilocal runs in VASP 6.6.1, with our own scripts for the search, the relaxations and the size correction", "known_error": "As it's run here, 20 levels of single donors were 0.15 eV from measured ones on average, or 50% of their mean depth, and mostly too deep. The tests of the method as it's run here weren't blind: the calculation, and our rules for which values count, were refined after results on those cases had been seen, though nothing was fitted to them. With an earlier build of VASP, no larger supercell and the atoms held, a blind test missed our pass mark on 17 donors, whose depths were 0.19 eV from measured ones on average (79% of the mean depth)."}, "values": {"host_band_gap_eV": 9.23, "stable_charges": null, "transition_levels": [{"charges": "+1/0", "above_valence_band_eV": null, "below_conduction_band_eV": null}]}}}, "agreement": "This defect has settled charges or levels only in r²SCAN, so no other functional confirms them.", "formation_energy_from_the_elements_in_mid_gap": {"about": "The guest comes from its element at 0 K, and any atom that it replaces returns to its own, so no compound limits their chemical potentials. The Fermi level is in the middle of HSE06's gap, and each method has its own lowest charge there. The elements have r²SCAN's structures and magnetic orders in each method, but for weak moments and moves worth under 0.05 eV, and any change that r²SCAN found in a larger supercell is added in each. Unless it's noted otherwise, the r²SCAN and rev-vdW-DF2 values are VASP's, shifted by our DFT code's difference from it on single points in r²SCAN. The HSE06 value comes from the same code and supercells as its levels, with no dispersion forces. The rev-vdW-DF2 value comes from single points in VASP on r²SCAN's structures and spins, at each charge within 0.5 eV of the lowest in r²SCAN. HSE06's and rev-vdW-DF2's formation energies haven't been checked against measurements. HSE06's value rests on elemental La, and a hybrid is poorly suited to a metal with partly filled d bands.", "r²SCAN": {"program": "VASP, shifted towards our DFT code", "charge": 1, "energy_eV": 0.88}, "HSE06": {"program": "our DFT code", "charge": 1, "energy_eV": 0.81, "by_charge_with_fermi_level_at_valence_band_top_eV": {"+1": -2.78}}, "rev-vdW-DF2": {"program": "VASP, shifted towards our DFT code", "charge": 1, "energy_eV": 1.15}, "agreement": {"on_the_sign": "they agree", "spread_eV": 0.34, "spread_as_percent_of_the_mean_size": 36}}, "explaining_quantities": {"about": "These are for the first supercell, and the charges that came out stable, except those whose energy is only an estimate. Each functional relaxes from the last one's structure, and stops once it's predicted to gain under 8 meV more (16 in r²SCAN, after its first step), so distances may be a few hundredths of an Å off its own minimum, or still the last one's. One k-point can split bonds that should be equal, by as much as 6% for a soft centre in a narrow gap, and so a splitting of that size doesn't show a real distortion. A guest's move off its site may be false too. Orbitals are Kohn–Sham ones at the supercell's one k-point, which misses the band edges, and count from that functional's own valence-band top with no correction for the cell's charge, so they aren't transition levels. The nearest atoms needn't all be bonded.", "host_band_edges_on_r²SCAN's_structure_with_the_mean_potentials_aligned": {"r²SCAN": {"valence_band_top_eV": 0.0, "conduction_band_bottom_eV": 6.2}, "HSE06": {"valence_band_top_eV": -0.86, "conduction_band_bottom_eV": 6.32}}, "host_static_permittivity_in_r²SCAN_principal_values": [8.0, 8.0, 8.0], "r²SCAN": {"moments_and_shares": "within VASP's atomic spheres", "nearest_atoms_of_the_replaced_atom_Å": {"O": [1.94, 1.94, 1.94, 1.94]}, "by_charge": {"+1": {"nearest_atoms_Å": {"O": [2.16, 2.16, 2.17, 2.17]}, "guest_off_its_site_Å": 0.01, "largest_move_of_a_host_atom_Å": 0.23, "the_cell's_moment_μB": 0, "highest_filled_orbital": {"eV": 0.04, "percent_on_the_guest": 5}, "lowest_empty_orbital": {"eV": 6.56, "percent_on_the_guest": 66}}, "0": {"is_settled": false, "nearest_atoms_Å": {"O": [2.2, 2.2, 2.2, 2.21]}, "guest_off_its_site_Å": 0.01, "largest_move_of_a_host_atom_Å": 0.27, "percent_of_the_trapped_carrier_on_the_guest": 83}}}, "HSE06": {"moments_and_shares": "Hirshfeld's and Voronoi's, in our DFT code", "nearest_atoms_of_the_replaced_atom_Å": {"O": [1.94, 1.94, 1.94, 1.94]}, "by_charge": {"+1": {"is_settled": false, "nearest_atoms_Å": {"O": [2.15, 2.15, 2.16, 2.16]}, "guest_off_its_site_Å": 0.01, "largest_move_of_a_host_atom_Å": 0.22, "the_cell's_moment_μB": 0, "highest_filled_orbital": {"eV": 0.02, "percent_on_the_guest": 3}, "lowest_empty_orbital": {"eV": 7.83, "percent_on_the_guest": 10}}}}, "DD-RSH-CAM": {"moments_and_shares": "Hirshfeld's and Voronoi's, in our DFT code", "nearest_atoms_of_the_replaced_atom_Å": {"O": [1.95, 1.95, 1.95, 1.95]}, "by_charge": {"+1": {"is_settled": false, "nearest_atoms_Å": {"O": [2.16, 2.16, 2.16, 2.17]}, "guest_off_its_site_Å": 0.01, "largest_move_of_a_host_atom_Å": 0.22, "the_cell's_moment_μB": 0, "highest_filled_orbital": {"eV": 0.0, "percent_on_the_guest": 3}, "lowest_empty_orbital": {"eV": 10.0, "percent_on_the_guest": 4}}}}}, "structure": {"host": {"relaxed_in": "r²SCAN", "relaxed_by": "our DFT code", "origin_choice": 2, "cell": {"a": 8.085}, "sites": [["Mg", "8a", 0.125, 0.125, 0.125], ["Al", "16d", 0.5, 0.5, 0.5], ["O", "32e", 0.2636, 0.2636, 0.2636]], "starting_structure": "a measured one from the Crystallography Open Database"}, "defect_in_r²SCAN": {"supercell_vectors_Å": [[-8.085, -4.042, 4.042], [-4.042, 4.042, 8.085], [-4.042, 8.085, -4.042]], "the_16_nearest_atoms_from_the_guest_by_charge_Å": {"+1": [["O", -1.26, -1.23, 1.25], ["O", 1.25, -1.23, -1.26], ["O", 1.25, 1.26, 1.25], ["O", -1.25, 1.27, -1.25], ["O", 0.88, -3.08, 0.88], ["O", -0.89, -3.08, -0.89], ["O", -0.88, 0.89, 3.11], ["O", 3.11, 0.89, -0.88], ["O", -3.12, -0.87, -0.89], ["O", -0.89, -0.87, -3.13], ["O", 0.9, -0.89, 3.12], ["O", 3.12, -0.89, 0.9], ["O", -3.13, 0.91, 0.89], ["O", 0.89, 0.91, -3.13], ["O", -0.89, 3.13, 0.89], ["O", 0.89, 3.13, -0.89]], "0, not settled": [["O", 1.28, -1.25, -1.28], ["O", -1.28, -1.25, 1.28], ["O", 1.27, 1.29, 1.27], ["O", -1.27, 1.29, -1.27], ["O", -0.89, -3.1, -0.89], ["O", 0.88, -3.1, 0.89], ["O", 3.13, 0.89, -0.88], ["O", -0.88, 0.89, 3.13], ["O", 0.9, -0.89, 3.14], ["O", -3.15, -0.87, -0.89], ["O", -0.89, -0.88, -3.15], ["O", 3.14, -0.89, 0.9], ["O", 0.9, 0.91, -3.15], ["Al", 1.05, -3.06, -1.05], ["O", -3.16, 0.91, 0.9], ["O", 0.9, 3.16, -0.89]]}}}, "notes": {"on all the methods": ["Charges from +1 to −1 were calculated, in a supercell of 84 atoms whose images lie 9.9 Å apart. There, at one mean-value k-point, away from Γ, VASP relaxed 14 defect structures with PBEsol, and then, with r²SCAN, the best at each charge that the defect held. A relaxation stops, often at its first step in the second functional, once it is predicted to gain under 4 meV more in the first or 8 meV in the second (16 after its first step), and that gain is counted. One that runs out of steps may have up to 50 meV left. The size correction (after Kumagai and Oba) uses a static permittivity of 8.0. Of the structures in PBEsol, 4 began from random distortions, at a charge of +1. Where PBEsol left other forms near the best there, the lowest few were relaxed in r²SCAN too. That stage found no clearly lower state that is counted.", "Only the nearest neighbours are listed, so longer bonds may be left out.", "Every value leaves out spin–orbit coupling, which in r²SCAN hardly changes the host's gap.", "The host was relaxed with its symmetry kept. On a coarser k-mesh that both codes took, VASP's gap with the supercell's PAW files differs from our DFT code's in HSE06 by −0.018 eV (−0.3%), and in DD-RSH-CAM by −0.079 eV (−0.9%). The conduction-band bottom is set by our DFT code's gap, so depths below it from VASP's cells would change by as much against VASP's own.", "DD-RSH-CAM's share of exact exchange comes from the electronic permittivity in r²SCAN, and wasn't made self-consistent. Fitted to the screening in the random-phase approximation on r²SCAN's bands, its inverse range is 1.50 Å⁻¹.", "The search can still miss a lower structure. In 91 settled defects of a random sample, twelve further random starting structures at each charge that they held lowered the least energy at some Fermi level by over 0.1 eV in 11, in r²SCAN's first supercell. The median of those falls was 0.4 eV (17% of the gap), and the largest 1.9 eV. Counting unstable charges too, 27 of 424 states fell by over 0.1 eV. This record's values include no such further random structures.", "To scale any error here, 0.1 eV is 1.4% of this crystal's gap in HSE06. The tests and other runs of ours that the methods' notes cite mostly used earlier builds of the programs."], "on r²SCAN": ["Aligned by the mean electrostatic potential, HSE06's valence-band top lies 0.86 eV below r²SCAN's, and its conduction-band bottom 0.11 eV above r²SCAN's, whose gap is 6.20 eV with the supercell's settings. Unless it is said below, a deep level stays put while those edges move, so its depth changes by that edge's shift.", "With r²SCAN, VASP also relaxed the states that are stable or nearly so in a larger supercell, of 182 atoms whose images lie 12.8 Å apart, and corrected them likewise. That changed their energies by −0.03 eV at +1 and −0.16 eV at 0 with the electron trapped. The results include those changes, while the structures and the relaxation that follows a capture are the first cell's. Any other charge takes the change of the nearest one that was repeated without a trapped carrier. Counting from the valence-band top, the first cell alone gave (+1/0) at 6.43 eV. Not all of that is settled. A still larger cell might move (+1/0) by up to as much again, either way.", "It isn't known whether the defect can turn negative.", "At a charge of +1, it has 4 O at 2.17 Å, where Mg had 4 O at 1.94 Å. At a charge of 0 the defect has the localised electron. 83% of its orbital is on one La. The La's 16 bonds to O, of 2.16 to 3.38 Å, lengthen by 0.03 Å.", "The following capture's numbers are only for information, and aren't settled, since the energy of one of its two charges isn't. At a charge of 0 the defect can capture a hole from the valence-band top, which frees 6.30 eV. The atoms then move, by 0.6 amu^½ Å in mass-weighted distance, and give 0.77 eV to phonons, so the emission peaks at 5.53 eV. Of that relaxation, 0.45 eV is the correction for the cell's size, mostly for the ions' polarisation beyond it. The motion and its forces are only those within the cell. By the forces that set off that motion, the phonons' mean energy is 95 meV, and so the Huang–Rhys factor is 8.1. That makes the band 0.64 eV wide at half its height in the cold, and 0.65 eV at 300 K. The two states' parabolas cross 9.9 eV up, which is the classical barrier to capture without light. Any error in HSE06's gap passes into these energies.", "Where La has a partly filled d or f shell, its levels are less sure, since r²SCAN misplaces such a shell. At a charge of −1 the extra electrons spread widely from each of the search's usual starting structures that settled in PBEsol, whose conduction band lies too low. So three distorted starting structures were relaxed again at a k-point where that band lies 0.95 eV higher. None gave a settled structure with those electrons localised in the gap. A DX centre isn't ruled out.", "At a charge of 0 the electron settles on La, whose empty 4f levels r²SCAN puts too low, so that charge's energy and levels aren't settled.", "These numbers aren't settled, and are only for information. With the Fermi level at the valence-band top, the formation energy came out at 4.43 eV at a charge of 0. A localised carrier's energy is from an orbital of the distorted cell without it, and moves with its band edge from r²SCAN to HSE06. Counted from the valence-band top, the runs put the level (+1/0) at 6.30 eV.", "O₂ is taken as no richer than at 1000 K and 1 bar, and all else is at 0 K. With the Fermi level less than 1.87 eV above the valence-band top its energy is below zero, so it would form until it had pushed the Fermi level back.", "HSE06 often makes so wide a gap too narrow, by a few tenths of an eV or, in the widest, by over 2 eV, so levels may lie further from one edge or both than is given, and one just inside the true gap may be missed. The edges' error also passes into the formation energies of charged states, and of those with a shallow or localised carrier.", "The chemical potentials rest on energies at 0 K in r²SCAN, by our DFT code, of the elements, the host and any competing phases, each relaxed within its symmetry and searched for lower magnetic states in small cells. Those phases were picked from lists of known and predicted crystals by earlier calculations and learned potentials' estimates, so one may have been missed. Unmeasured cells that seem to be only the host with a little of the guest weren't counted.", "The potentials depend on a compound of which our lists have no measured structure. If it isn't really so stable, the defect would usually cost less."], "on HSE06": ["Our DFT code then relaxed the perfect cell and four of the defect's structures in HSE06, on the same lattice. The perfect cell's atoms hardly moved. The valence-band top and the gap of 7.18 eV are HSE06's by our DFT code for the crystal's own cell, whose atoms were relaxed likewise, but on a k-mesh and with its symmetry kept. That hardly changed the gap.", "The study in r²SCAN has these doubts. At a charge of 0 the electron settles on La, whose empty 4f levels r²SCAN puts too low, so that charge's energy and levels aren't settled. The hybrid started only from its structures, so a level beside a charge of 0 isn't settled here either.", "At each structure's end our DFT code searched for a lower electronic state, with the net spin free. The atoms were held in that search, so it can miss a state that is lower only once they have moved. For the states that count it found none more than 0.03 eV lower.", "With r²SCAN, VASP also relaxed the states that are stable or nearly so in a larger supercell, of 182 atoms whose images lie 12.8 Å apart, and corrected them likewise. That changed their energies by −0.03 eV at +1 and −0.16 eV at 0. HSE06 wasn't run in that cell, and its energies at those charges are given the same changes. A still larger cell might move a level by up to as much again, either way. Any other charge takes the change of the nearest one that was repeated without a trapped carrier. Where its own electron is spread and not trapped, that state takes the change of the one without it.", "As the Fermi level rises through the gap, the defect's charge seems to go from +1 to 0. (+1/0) isn't settled: at a charge of 0, the study in r²SCAN, with self-interaction taken out, traps its electron, and the hybrid binds it less than that study does, and by under 0.6 eV if at all, starting from a structure from that study. It isn't known whether the defect can turn negative.", "Counting from the valence-band top, the study from r²SCAN's energies, in the same gap, has (+1/0) at 6.30 eV. That study's energy at a charge of 0 isn't plain r²SCAN's, whose self-interaction tends to spread a carrier. The trapped electron's energy is taken from its orbital, as calculated in the same structure without that carrier. Not all of that study's levels are settled.", "At a charge of +1, it has 4 O at 2.15 Å, where Mg had 4 O at 1.94 Å.", "The defect's own relaxation in HSE06 gained 0.01 eV at +1. With self-interaction taken out, the study in r²SCAN traps an electron 0.88 eV from the conduction-band bottom, at a charge of 0. Methods can differ by half an eV or more on such a carrier, even on one structure.", "Where La has a partly filled d or f shell, its levels are less sure, since its starting structures and spins come from semilocal functionals, and a hybrid too can misplace such a shell. At a charge of −1 the extra electrons spread widely from each of the search's usual starting structures that settled in PBEsol, whose conduction band lies too low. So three distorted starting structures were relaxed again at a k-point where that band lies 0.95 eV higher. None gave a settled structure with those electrons localised in the gap. A DX centre isn't ruled out.", "These further numbers aren't settled. A state at a charge of 0 isn't counted, since a carrier is bound less than in r²SCAN with its self-interaction taken out. A state at a charge of −1 isn't counted, since a carrier is held only weakly or loosely, and a distortion that wasn't calculated might trap it. If they are counted, then by HSE06's own states, at +1, 0 and −1, (+1/0) lies 0.26 eV inside the conduction band, and the uncounted state at a charge of −1 misses being stable by 0.95 eV. The energy of so spread an electron depends on the cell. At its one k-point, the perfect crystal's lowest empty level lies 0.78 eV above the conduction-band bottom, and the electron gains up to 0.17 eV by exchange with itself.", "No starting structure put a second electron into the first one's distortion, so a state with two may lie lower than any here, which would deepen its level or add one.", "HSE06 often makes so wide a gap too narrow, by a few tenths of an eV or, in the widest, by over 2 eV, so levels may lie further from one edge or both than is given, and one just inside the true gap may be missed."], "on DD-RSH-CAM": ["Our DFT code then relaxed the perfect cell and four of the defect's structures in DD-RSH-CAM, on the same lattice. The perfect cell's atoms moved by up to 0.01 Å, which gained 0.05 eV, and the defect's structures were given the same moves beforehand. The valence-band top and the gap of 9.24 eV are DD-RSH-CAM's by our DFT code for the crystal's own cell, whose atoms were relaxed likewise, but on a k-mesh and with its symmetry kept. That narrowed the gap by 0.02 eV. DD-RSH-CAM's share of exact exchange falls from 100% at short range to 34% at long range, which is the inverse of the crystal's electronic permittivity, and is half way between at 0.3 Å.", "The study in r²SCAN has these doubts. At a charge of 0 the electron settles on La, whose empty 4f levels r²SCAN puts too low, so that charge's energy and levels aren't settled. The hybrid started only from its structures, so a level beside a charge of 0 isn't settled here either.", "At each structure's end our DFT code searched for a lower electronic state, with the net spin free. The atoms were held in that search, so it can miss a state that is lower only once they have moved. For the states that count it found none more than 0.03 eV lower.", "With r²SCAN, VASP also relaxed the states that are stable or nearly so in a larger supercell, of 182 atoms whose images lie 12.8 Å apart, and corrected them likewise. That changed their energies by −0.03 eV at +1 and −0.16 eV at 0. DD-RSH-CAM wasn't run in that cell, and its energies at those charges are given the same changes. A still larger cell might move a level by up to as much again, either way. Any other charge takes the change of the nearest one that was repeated without a trapped carrier. Where its own electron is spread and not trapped, that state takes the change of the one without it.", "As the Fermi level rises through the gap, the defect's charge seems to go from +1 to 0. (+1/0) isn't settled: at a charge of 0, the study in r²SCAN, with self-interaction taken out, traps its electron, and the hybrid binds it less than that study does, and by under 0.6 eV if at all, starting from a structure from that study. It isn't known whether the defect can turn negative.", "Counting from the valence-band top, the study from r²SCAN's energies, in HSE06's gap of 7.2 eV, has (+1/0) at 6.30 eV. That puts (+1/0) 0.88 eV below HSE06's conduction-band bottom. That study's energy at a charge of 0 isn't plain r²SCAN's, whose self-interaction tends to spread a carrier. The trapped electron's energy is taken from its orbital, as calculated in the same structure without that carrier. Not all of that study's levels are settled.", "At a charge of +1, it has 4 O at 2.16 Å, where Mg had 4 O at 1.95 Å.", "The defect's own relaxation in DD-RSH-CAM gained 0.02 eV at +1. With self-interaction taken out, the study in r²SCAN traps an electron 0.88 eV from the conduction-band bottom, at a charge of 0. Methods can differ by half an eV or more on such a carrier, even on one structure.", "Where La has a partly filled d or f shell, its levels are less sure, since its starting structures and spins come from semilocal functionals, and a hybrid too can misplace such a shell. At a charge of −1 the extra electrons spread widely from each of the search's usual starting structures that settled in PBEsol, whose conduction band lies too low. So three distorted starting structures were relaxed again at a k-point where that band lies 0.95 eV higher. None gave a settled structure with those electrons localised in the gap. A DX centre isn't ruled out.", "These further numbers aren't settled. A state at a charge of 0 isn't counted, since a carrier is bound less than in r²SCAN with its self-interaction taken out. A state at a charge of −1 isn't counted, since a carrier is held only weakly or loosely, and a distortion that wasn't calculated might trap it. If they are counted, then by DD-RSH-CAM's own states, at +1, 0 and −1, (+1/0) lies 0.11 eV below the conduction-band bottom, and the uncounted state at a charge of −1 misses being stable by 0.25 eV. The energy of so spread an electron depends on the cell. At its one k-point, the perfect crystal's lowest empty level lies 0.83 eV above the conduction-band bottom, and the electron gains up to 0.65 eV by exchange with itself.", "No starting structure put a second electron into the first one's distortion, so a state with two may lie lower than any here, which would deepen its level or add one.", "In our tests on oxides of Zn, Cd or main-group metals, DD-RSH-CAM's gap was usually wider than the measured one, in nine of them by 0.7 eV on average. So this gap may be too wide, and levels may lie nearer one edge or both than is given."]}, "run_times": ["HSE06 single point, with a search for lower states, in our DFT code (84 atoms): 163 s on 8 vCPUs (AMD EPYC).", "HSE06 relaxation, with a search for lower states, in our DFT code, 5 runs (84 atoms): 75 to 2,256 s each on 8 vCPUs (AMD EPYC, Intel Xeon).", "HSE06 band edges of the host in our DFT code (14 atoms): 12 s on 16 vCPUs (AMD EPYC).", "HSE06 relaxation of the host's own cell in our DFT code (14 atoms): 20 s on 8 vCPUs (AMD EPYC).", "HSE06 band edges of the host in our DFT code (14 atoms): 80 s on 8 vCPUs (Intel Xeon).", "DD-RSH-CAM single point, with a search for lower states, in our DFT code (84 atoms): 335 s on 8 vCPUs (AMD EPYC).", "DD-RSH-CAM relaxation, with a search for lower states, in our DFT code, 5 runs (84 atoms): 305 to 2,063 s each on 8 vCPUs (AMD EPYC, Intel Xeon).", "DD-RSH-CAM band edges of the host in our DFT code (14 atoms): 18 s on 16 vCPUs (AMD EPYC).", "DD-RSH-CAM relaxation of the host's own cell in our DFT code (14 atoms): 108 s on 8 vCPUs (Intel Xeon).", "DD-RSH-CAM band edges of the host in our DFT code (14 atoms): 52 s on 8 vCPUs (AMD EPYC).", "HSE06 single point of a reference in our DFT code, 2 runs (2 to 4 atoms): 24 to 67 s each on 8 vCPUs (AMD EPYC).", "r²SCAN single point, with a search for lower states, in our DFT code, 3 runs (84 atoms): 34 to 147 s each on 8 vCPUs (AMD EPYC, Intel Xeon).", "r²SCAN single point of a reference in our DFT code, 2 runs (2 to 4 atoms): 4 to 5 s each on 8 vCPUs (AMD EPYC)."]}